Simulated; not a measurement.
{"material": "monolayer SnSe₂ on Co(10-10)", "family": "contacts to monolayer semiconductors", "design": {"channel": "SnSe2", "contact": "Co", "face": "(10-10)"}, "system": "monolayer SnSe₂ on Co(10-10)", "channel": "SnSe₂", "contact": "Co", "contact_structure": "hcp", "contact_face": "(10-10)", "method": "One unstrained sheet on a slab of the contact, relaxed in r²SCAN+rVV10 by our DFT code, with 0.1 eV of Gaussian smearing, from a structure that the learned potential PET-MAD had chosen and relaxed. The free sheet's HSE06 band edges, with spin–orbit shifts from r²SCAN in VASP, are placed by the electrostatic potential at the sheet's innermost atoms. The values are the cells' weighted mean.", "check_against_measurements": {"summary": "Against published spectra of 18 monolayers on clean conductors (such as those of Bruix et al.), hole barriers were 0.20 eV off (root mean square, and 0.64 at worst), and the change from one channel to another 0.13 eV off, while three monolayer transistors' electron barriers (Xing et al. and Liu et al.) were 0.16 to 0.63 eV under the calculated ones. The change from one contact to another is much less sure: in those spectra it was 0.23 eV off, no better than predicting no change (0.20), and in devices, mostly of thicker flakes that were calculated as one sheet, it was 0.34 eV off against 0.42, a gain that rests on one laboratory's series, with only 5 of 14 large calculated changes measured at half their size or more. One more measured contact gave no result, as its relaxation didn't settle. A later comparison, with one spectrum each of MoSSe, WSSe, PtTe₂, phosphorene, arsenene and PbI₂ (such as that of Sakano et al.), was worse: their hole barriers were 0.38 eV off (0.73 for phosphorene), and a change of channel 0.41 eV, against 0.73 for predicting none. Beyond those, only the dichalcogenides of Mo and W, PtSe₂, InSe and GaSe were compared. The other properties, the metallic compounds and most of the other contacts weren't.", "properties": {"electron barrier": {"bar": "missed, with an error of 0.23 eV in a change of contact in spectra, against 0.20 for predicting no change, though it met the bar in devices and, over all the spectra, for a change of channel", "least_change_taken_as_resolved": "0.45 eV"}, "hole barrier": {"bar": "missed, with an error of 0.23 eV in a change of contact in spectra, against 0.20 for predicting no change, though it met the bar in devices and, over all the spectra, for a change of channel", "least_change_taken_as_resolved": "0.45 eV"}}, "failed": {"a barrier's change between two contacts, against spectra": "an error in a change of 0.23 eV, against a bar of 0.40 and 0.20 for predicting no change, though it beat that against devices"}}, "limits": "This is an ideal, clean and static contact to an undoped sheet, unlike a metal that is evaporated straight onto one. The free sheet's edges are moved rigidly, which leaves out the contact's screening of the gap and the mixing of their states. Barriers read from transistors can be far lower. Only pure Fe, Co and Ni have spin, and no charge density wave is looked for, though a contact's free top layer can relax into one. The sheet can shift one thin slab's work function by up to about 0.3 eV.", "caution": "Some of these results are doubtful; see the notes after them.", "definitions": "The electron barrier is the sheet's conduction edge less the Fermi level, and the hole barrier the Fermi level less its valence edge. The spacing is between the two facing planes of atoms. The work of separation parts the two without letting either relax.", "free_sheet": {"structure": "1T", "lattice_A": [3.816, 3.816], "ionisation_energy_eV": 6.482, "electron_affinity_eV": 5.047}, "values": {"electron_barrier_eV": 0.427, "hole_barrier_eV": 1.008, "work_function_of_slab_underside_eV": 4.783, "vacuum_level_change_on_adding_sheet_eV": 0.701, "rigid_work_of_separation_J_per_m2": 4.419, "spacing_between_outer_planes_A": 1.516}, "cells": [{"contact_thickness": "8 planes", "contact_strains": [0.0413, -0.0175], "area_A2": 100.9, "weight": 0.5, "values": {"electron_barrier_eV": 0.425, "hole_barrier_eV": 1.01, "work_function_of_slab_underside_eV": 4.779, "vacuum_level_change_on_adding_sheet_eV": 0.704, "rigid_work_of_separation_J_per_m2": 4.417, "spacing_between_outer_planes_A": 1.513}, "largest_force_eV_per_A": 0.03, "structure_from_learned_potential": {"cell_A": [[0.0, 6.61, 0.0], [-15.265, 0.0, 0.0], [0.0, 0.0, 27.063]], "symbols": ["Sn", "Se", "Se", "Sn", "Se", "Se", "Sn", "Se", "Se", "Sn", "Se", "Se", "Sn", "Se", "Se", "Sn", "Se", "Se", "Sn", "Se", "Se", "Sn", "Se", "Se", "Co", "Co", "Co", "Co", "Co", "Co", "Co", "Co", "Co", "Co", "Co", "Co", "Co", "Co", "Co", "Co", "Co", "Co", "Co", "Co", "Co", "Co", "Co", "Co", "Co", "Co", "Co", "Co", "Co", "Co", "Co", "Co", "Co", "Co", "Co", "Co", "Co", "Co", "Co", "Co", "Co", "Co", "Co", "Co", "Co", "Co", "Co", "Co", "Co", "Co", "Co", "Co", "Co", "Co", "Co", "Co", "Co", "Co", "Co", "Co", "Co", "Co", "Co", "Co", "Co", "Co", "Co", "Co", "Co", "Co", "Co", "Co", "Co", "Co", "Co", "Co", "Co", "Co", "Co", "Co"], "positions_A": [[-22.461, 4.078, 17.8], [-22.77, 6.22, 19.445], [-19.986, 5.562, 15.206], [-24.508, 7.231, 17.646], [-24.634, 9.55, 18.948], [-22.79, 8.215, 15.155], [-18.768, 4.11, 18.456], [-18.922, 6.312, 20.004], [-17.037, 6.032, 15.168], [-20.651, 7.353, 18.218], [-20.872, 9.583, 19.702], [-19.743, 9.019, 15.186], [-15.323, 4.082, 18.099], [-14.99, 6.305, 19.578], [-13.644, 5.215, 14.952], [-17.09, 7.515, 18.423], [-16.884, 9.64, 20.063], [-15.292, 8.589, 15.148], [-11.335, 4.014, 17.421], [-11.294, 6.189, 19.03], [-9.17, 4.68, 14.946], [-13.344, 7.335, 17.695], [-13.116, 9.564, 19.168], [-10.997, 7.745, 15.117], [-1.483, 4.515, 13.596], [-6.19, 5.325, 13.581], [-2.97, 2.607, 13.586], [0.032, 0.02, 13.918], [-10.696, 5.947, 13.723], [-7.666, 3.358, 13.698], [-4.587, 0.67, 13.727], [-12.208, 3.957, 13.627], [-9.213, 1.361, 13.697], [-13.677, 1.987, 13.621], [-14.483, 4.275, 13.027], [-3.821, 4.935, 13.104], [-0.745, 2.319, 13.027], [-12.968, 6.283, 13.036], [-8.411, 5.641, 13.015], [-5.352, 3.004, 13.102], [-2.288, 0.299, 13.096], [-9.965, 3.653, 13.036], [-6.881, 0.999, 13.062], [-11.481, 1.699, 12.999], [-0.763, 5.618, 11.61], [-5.343, 6.279, 11.61], [-2.29, 3.635, 11.61], [-14.502, 0.992, 11.61], [-9.922, 0.33, 11.61], [-6.869, 4.296, 11.61], [-3.816, 1.652, 11.61], [-11.449, 4.957, 11.61], [-8.396, 2.313, 11.61], [-12.975, 2.974, 11.61], [-13.738, 5.288, 10.982], [-3.053, 5.949, 10.982], [0.0, 3.305, 10.982], [-12.212, 0.661, 10.982], [-7.632, 6.61, 10.982], [-4.579, 3.966, 10.982], [-1.526, 1.322, 10.982], [-9.159, 4.627, 10.982], [-6.106, 1.983, 10.982], [-10.685, 2.644, 10.982], [0.0, 6.61, 9.57], [-4.579, 0.661, 9.57], [-1.526, 4.627, 9.57], [-13.738, 1.983, 9.57], [-9.159, 1.322, 9.57], [-6.106, 5.288, 9.57], [-3.053, 2.644, 9.57], [-10.685, 5.949, 9.57], [-7.632, 3.305, 9.57], [-12.212, 3.966, 9.57], [-12.975, 6.279, 8.937], [-2.29, 0.33, 8.937], [-14.502, 4.296, 8.937], [-11.449, 1.652, 8.937], [-6.869, 0.992, 8.937], [-3.816, 4.957, 8.937], [-0.763, 2.313, 8.937], [-8.396, 5.618, 8.937], [-5.343, 2.974, 8.937], [-9.922, 3.635, 8.937], [-14.502, 0.992, 7.501], [-3.816, 1.652, 7.501], [-0.763, 5.618, 7.501], [-12.975, 2.974, 7.501], [-8.396, 2.313, 7.501], [-5.343, 6.279, 7.501], [-2.29, 3.635, 7.501], [-9.922, 0.33, 7.501], [-6.869, 4.296, 7.501], [-11.449, 4.957, 7.501], [-12.212, 0.661, 7.0], [-1.526, 1.322, 7.0], [-13.738, 5.288, 7.0], [-10.685, 2.644, 7.0], [-6.106, 1.983, 7.0], [-3.053, 5.949, 7.0], [0.0, 3.305, 7.0], [-7.632, 6.61, 7.0], [-4.579, 3.966, 7.0], [-9.159, 4.627, 7.0]]}, "structure_after_dft": {"cell_A": [[0.0, 6.61, 0.0], [-15.265, 0.0, 0.0], [0.0, 0.0, 27.063]], "symbols": ["Sn", "Se", "Se", "Sn", "Se", "Se", "Sn", "Se", "Se", "Sn", "Se", "Se", "Sn", "Se", "Se", "Sn", "Se", "Se", "Sn", "Se", "Se", "Sn", "Se", "Se", "Co", "Co", "Co", "Co", "Co", "Co", "Co", "Co", "Co", "Co", "Co", "Co", "Co", "Co", "Co", "Co", "Co", "Co", "Co", "Co", "Co", "Co", "Co", "Co", "Co", "Co", "Co", "Co", "Co", "Co", "Co", "Co", "Co", "Co", "Co", "Co", "Co", "Co", "Co", "Co", "Co", "Co", "Co", "Co", "Co", "Co", "Co", "Co", "Co", "Co", "Co", "Co", "Co", "Co", "Co", "Co", "Co", "Co", "Co", "Co", "Co", "Co", "Co", "Co", "Co", "Co", "Co", "Co", "Co", "Co", "Co", "Co", "Co", "Co", "Co", "Co", "Co", "Co", "Co", "Co"], "positions_A": [[-22.429, 4.048, 17.787], [-22.794, 6.248, 19.343], [-20.048, 5.566, 15.465], [-24.583, 7.313, 17.64], [-24.624, 9.589, 18.996], [-22.794, 8.033, 15.371], [-18.752, 4.116, 18.629], [-18.976, 6.301, 20.195], [-17.16, 6.158, 15.262], [-20.587, 7.399, 18.308], [-20.91, 9.61, 19.814], [-19.767, 9.101, 15.339], [-15.332, 4.115, 18.34], [-14.986, 6.303, 19.886], [-13.586, 5.19, 15.123], [-17.075, 7.502, 18.672], [-16.907, 9.64, 20.293], [-15.39, 8.613, 15.288], [-11.404, 4.028, 17.537], [-11.281, 6.232, 19.12], [-9.18, 4.729, 15.16], [-13.431, 7.358, 17.909], [-13.11, 9.592, 19.383], [-11.19, 7.978, 15.285], [-1.477, 4.545, 13.7], [-6.182, 5.308, 13.656], [-2.966, 2.596, 13.664], [0.035, -0.012, 13.896], [-10.744, 6.02, 13.861], [-7.639, 3.31, 13.872], [-4.593, 0.663, 13.866], [-12.178, 3.924, 13.71], [-9.237, 1.37, 13.775], [-13.647, 1.958, 13.738], [-14.477, 4.277, 13.056], [-3.833, 4.943, 13.129], [-0.73, 2.296, 13.041], [-12.967, 6.278, 13.04], [-8.438, 5.666, 13.065], [-5.351, 2.97, 13.102], [-2.297, 0.301, 13.046], [-9.915, 3.661, 13.059], [-6.897, 1.016, 13.07], [-11.456, 1.674, 12.991], [-0.763, 5.618, 11.666], [-5.343, 6.279, 11.666], [-2.29, 3.635, 11.666], [-14.502, 0.992, 11.666], [-9.922, 0.33, 11.666], [-6.869, 4.296, 11.666], [-3.816, 1.652, 11.666], [-11.449, 4.957, 11.666], [-8.396, 2.313, 11.666], [-12.975, 2.974, 11.666], [-13.738, 5.288, 10.97], [-3.053, 5.949, 10.97], [0.0, 3.305, 10.97], [-12.212, 0.661, 10.97], [-7.632, 6.61, 10.97], [-4.579, 3.966, 10.97], [-1.526, 1.322, 10.97], [-9.159, 4.627, 10.97], [-6.106, 1.983, 10.97], [-10.685, 2.644, 10.97], [0.0, 6.61, 9.53], [-4.579, 0.661, 9.53], [-1.526, 4.627, 9.53], [-13.738, 1.983, 9.53], [-9.159, 1.322, 9.53], [-6.106, 5.288, 9.53], [-3.053, 2.644, 9.53], [-10.685, 5.949, 9.53], [-7.632, 3.305, 9.53], [-12.212, 3.966, 9.53], [-12.975, 6.279, 8.837], [-2.29, 0.33, 8.837], [-14.502, 4.296, 8.837], [-11.449, 1.652, 8.837], [-6.869, 0.992, 8.837], [-3.816, 4.957, 8.837], [-0.763, 2.313, 8.837], [-8.396, 5.618, 8.837], [-5.343, 2.974, 8.837], [-9.922, 3.635, 8.837], [-14.502, 0.992, 7.411], [-3.816, 1.652, 7.411], [-0.763, 5.618, 7.411], [-12.975, 2.974, 7.411], [-8.396, 2.313, 7.411], [-5.343, 6.279, 7.411], [-2.29, 3.635, 7.411], [-9.922, 0.33, 7.411], [-6.869, 4.296, 7.411], [-11.449, 4.957, 7.411], [-12.212, 0.661, 6.815], [-1.526, 1.322, 6.815], [-13.738, 5.288, 6.815], [-10.685, 2.644, 6.815], [-6.106, 1.983, 6.815], [-3.053, 5.949, 6.815], [0.0, 3.305, 6.815], [-7.632, 6.61, 6.815], [-4.579, 3.966, 6.815], [-9.159, 4.627, 6.815]]}}, {"contact_thickness": "10 planes", "contact_strains": [0.0413, -0.0175], "area_A2": 100.9, "weight": 0.5, "values": {"electron_barrier_eV": 0.428, "hole_barrier_eV": 1.007, "work_function_of_slab_underside_eV": 4.786, "vacuum_level_change_on_adding_sheet_eV": 0.698, "rigid_work_of_separation_J_per_m2": 4.421, "spacing_between_outer_planes_A": 1.519}, "largest_force_eV_per_A": 0.036, "structure_from_learned_potential": {"cell_A": [[0.0, 6.61, 0.0], [-15.265, 0.0, 0.0], [0.0, 0.0, 29.121]], "symbols": ["Sn", "Se", "Se", "Sn", "Se", "Se", "Sn", "Se", "Se", "Sn", "Se", "Se", "Sn", "Se", "Se", "Sn", "Se", "Se", "Sn", "Se", "Se", "Sn", "Se", "Se", "Co", "Co", "Co", "Co", "Co", "Co", "Co", "Co", "Co", "Co", "Co", "Co", "Co", "Co", "Co", "Co", "Co", "Co", "Co", "Co", "Co", "Co", "Co", "Co", "Co", "Co", "Co", "Co", "Co", "Co", "Co", "Co", "Co", "Co", "Co", "Co", "Co", "Co", "Co", "Co", "Co", "Co", "Co", "Co", "Co", "Co", "Co", "Co", "Co", "Co", "Co", "Co", "Co", "Co", "Co", "Co", "Co", "Co", "Co", "Co", "Co", "Co", "Co", "Co", "Co", "Co", "Co", "Co", "Co", "Co", "Co", "Co", "Co", "Co", "Co", "Co", "Co", "Co", "Co", "Co", "Co", "Co", "Co", "Co", "Co", "Co", "Co", "Co", "Co", "Co", "Co", "Co", "Co", "Co", "Co", "Co", "Co", "Co", "Co", "Co"], "positions_A": [[-22.466, 4.08, 19.872], [-22.784, 6.222, 21.516], [-19.983, 5.561, 17.273], [-24.514, 7.232, 19.708], [-24.646, 9.552, 21.008], [-22.788, 8.207, 17.218], [-18.782, 4.118, 20.528], [-18.93, 6.319, 22.078], [-17.043, 6.042, 17.233], [-20.663, 7.357, 20.293], [-20.882, 9.587, 21.778], [-19.748, 9.02, 17.252], [-15.339, 4.089, 20.144], [-15.0, 6.313, 21.62], [-13.647, 5.216, 17.014], [-17.11, 7.523, 20.482], [-16.886, 9.649, 22.121], [-15.3, 8.593, 17.21], [-11.34, 4.018, 19.472], [-11.306, 6.192, 21.082], [-9.168, 4.679, 17.009], [-13.351, 7.342, 19.739], [-13.129, 9.572, 21.21], [-11.001, 7.748, 17.18], [-1.485, 4.52, 15.665], [-6.191, 5.324, 15.651], [-2.971, 2.608, 15.656], [0.03, 0.022, 15.984], [-10.696, 5.947, 15.791], [-7.665, 3.355, 15.766], [-4.589, 0.669, 15.794], [-12.208, 3.957, 15.694], [-9.214, 1.36, 15.764], [-13.678, 1.987, 15.688], [-14.482, 4.278, 15.082], [-3.825, 4.936, 15.161], [-0.746, 2.321, 15.084], [-12.97, 6.282, 15.091], [-8.412, 5.636, 15.07], [-5.35, 3.0, 15.158], [-2.288, 0.299, 15.15], [-9.962, 3.653, 15.092], [-6.883, 0.999, 15.118], [-11.48, 1.696, 15.056], [-0.763, 5.618, 13.688], [-5.343, 6.279, 13.688], [-2.29, 3.635, 13.688], [-14.502, 0.992, 13.688], [-9.922, 0.33, 13.688], [-6.869, 4.296, 13.688], [-3.816, 1.652, 13.688], [-11.449, 4.957, 13.688], [-8.396, 2.313, 13.688], [-12.975, 2.974, 13.688], [-13.738, 5.288, 13.043], [-3.053, 5.949, 13.043], [0.0, 3.305, 13.043], [-12.212, 0.661, 13.043], [-7.632, 6.61, 13.043], [-4.579, 3.966, 13.043], [-1.526, 1.322, 13.043], [-9.159, 4.627, 13.043], [-6.106, 1.983, 13.043], [-10.685, 2.644, 13.043], [0.0, 6.61, 11.635], [-4.579, 0.661, 11.635], [-1.526, 4.627, 11.635], [-13.738, 1.983, 11.635], [-9.159, 1.322, 11.635], [-6.106, 5.288, 11.635], [-3.053, 2.644, 11.635], [-10.685, 5.949, 11.635], [-7.632, 3.305, 11.635], [-12.212, 3.966, 11.635], [-12.975, 6.279, 10.98], [-2.29, 0.33, 10.98], [-14.502, 4.296, 10.98], [-11.449, 1.652, 10.98], [-6.869, 0.992, 10.98], [-3.816, 4.957, 10.98], [-0.763, 2.313, 10.98], [-8.396, 5.618, 10.98], [-5.343, 2.974, 10.98], [-9.922, 3.635, 10.98], [-14.502, 0.992, 9.575], [-3.816, 1.652, 9.575], [-0.763, 5.618, 9.575], [-12.975, 2.974, 9.575], [-8.396, 2.313, 9.575], [-5.343, 6.279, 9.575], [-2.29, 3.635, 9.575], [-9.922, 0.33, 9.575], [-6.869, 4.296, 9.575], [-11.449, 4.957, 9.575], [-12.212, 0.661, 8.935], [-1.526, 1.322, 8.935], [-13.738, 5.288, 8.935], [-10.685, 2.644, 8.935], [-6.106, 1.983, 8.935], [-3.053, 5.949, 8.935], [0.0, 3.305, 8.935], [-7.632, 6.61, 8.935], [-4.579, 3.966, 8.935], [-9.159, 4.627, 8.935], [-13.738, 1.983, 7.506], [-3.053, 2.644, 7.506], [0.0, 6.61, 7.506], [-12.212, 3.966, 7.506], [-7.632, 3.305, 7.506], [-4.579, 0.661, 7.506], [-1.526, 4.627, 7.506], [-9.159, 1.322, 7.506], [-6.106, 5.288, 7.506], [-10.685, 5.949, 7.506], [-11.449, 1.652, 7.0], [-0.763, 2.313, 7.0], [-12.975, 6.279, 7.0], [-9.922, 3.635, 7.0], [-5.343, 2.974, 7.0], [-2.29, 0.33, 7.0], [-14.502, 4.296, 7.0], [-6.869, 0.992, 7.0], [-3.816, 4.957, 7.0], [-8.396, 5.618, 7.0]]}, "structure_after_dft": {"cell_A": [[0.0, 6.61, 0.0], [-15.265, 0.0, 0.0], [0.0, 0.0, 29.121]], "symbols": ["Sn", "Se", "Se", "Sn", "Se", "Se", "Sn", "Se", "Se", "Sn", "Se", "Se", "Sn", "Se", "Se", "Sn", "Se", "Se", "Sn", "Se", "Se", "Sn", "Se", "Se", "Co", "Co", "Co", "Co", "Co", "Co", "Co", "Co", "Co", "Co", "Co", "Co", "Co", "Co", "Co", "Co", "Co", "Co", "Co", "Co", "Co", "Co", "Co", "Co", "Co", "Co", "Co", "Co", "Co", "Co", "Co", "Co", "Co", "Co", "Co", "Co", "Co", "Co", "Co", "Co", "Co", "Co", "Co", "Co", "Co", "Co", "Co", "Co", "Co", "Co", "Co", "Co", "Co", "Co", "Co", "Co", "Co", "Co", "Co", "Co", "Co", "Co", "Co", "Co", "Co", "Co", "Co", "Co", "Co", "Co", "Co", "Co", "Co", "Co", "Co", "Co", "Co", "Co", "Co", "Co", "Co", "Co", "Co", "Co", "Co", "Co", "Co", "Co", "Co", "Co", "Co", "Co", "Co", "Co", "Co", "Co", "Co", "Co", "Co", "Co"], "positions_A": [[-22.443, 4.04, 19.884], [-22.81, 6.24, 21.44], [-20.054, 5.566, 17.558], [-24.597, 7.302, 19.73], [-24.635, 9.577, 21.091], [-22.788, 8.046, 17.46], [-18.766, 4.118, 20.725], [-18.991, 6.301, 22.293], [-17.155, 6.144, 17.361], [-20.604, 7.394, 20.404], [-20.921, 9.606, 21.908], [-19.734, 9.095, 17.444], [-15.354, 4.102, 20.414], [-15.006, 6.294, 21.954], [-13.587, 5.178, 17.22], [-17.101, 7.502, 20.758], [-16.918, 9.636, 22.382], [-15.38, 8.598, 17.383], [-11.409, 4.016, 19.624], [-11.301, 6.22, 21.207], [-9.179, 4.735, 17.253], [-13.443, 7.344, 19.984], [-13.128, 9.581, 21.455], [-11.203, 7.965, 17.379], [-1.476, 4.542, 15.789], [-6.184, 5.31, 15.747], [-2.958, 2.594, 15.752], [0.036, -0.015, 15.982], [-10.741, 6.018, 15.944], [-7.644, 3.314, 15.954], [-4.597, 0.666, 15.954], [-12.178, 3.922, 15.802], [-9.24, 1.377, 15.874], [-13.641, 1.952, 15.832], [-14.478, 4.276, 15.148], [-3.838, 4.947, 15.222], [-0.725, 2.293, 15.137], [-12.966, 6.28, 15.135], [-8.436, 5.675, 15.157], [-5.346, 2.97, 15.206], [-2.297, 0.299, 15.145], [-9.916, 3.666, 15.152], [-6.898, 1.02, 15.166], [-11.452, 1.678, 15.082], [-0.763, 5.618, 13.755], [-5.343, 6.279, 13.755], [-2.29, 3.635, 13.755], [-14.502, 0.992, 13.755], [-9.922, 0.33, 13.755], [-6.869, 4.296, 13.755], [-3.816, 1.652, 13.755], [-11.449, 4.957, 13.755], [-8.396, 2.313, 13.755], [-12.975, 2.974, 13.755], [-13.738, 5.288, 13.054], [-3.053, 5.949, 13.054], [0.0, 3.305, 13.054], [-12.212, 0.661, 13.054], [-7.632, 6.61, 13.054], [-4.579, 3.966, 13.054], [-1.526, 1.322, 13.054], [-9.159, 4.627, 13.054], [-6.106, 1.983, 13.054], [-10.685, 2.644, 13.054], [0.0, 6.61, 11.628], [-4.579, 0.661, 11.628], [-1.526, 4.627, 11.628], [-13.738, 1.983, 11.628], [-9.159, 1.322, 11.628], [-6.106, 5.288, 11.628], [-3.053, 2.644, 11.628], [-10.685, 5.949, 11.628], [-7.632, 3.305, 11.628], [-12.212, 3.966, 11.628], [-12.975, 6.279, 10.936], [-2.29, 0.33, 10.936], [-14.502, 4.296, 10.936], [-11.449, 1.652, 10.936], [-6.869, 0.992, 10.936], [-3.816, 4.957, 10.936], [-0.763, 2.313, 10.936], [-8.396, 5.618, 10.936], [-5.343, 2.974, 10.936], [-9.922, 3.635, 10.936], [-14.502, 0.992, 9.497], [-3.816, 1.652, 9.497], [-0.763, 5.618, 9.497], [-12.975, 2.974, 9.497], [-8.396, 2.313, 9.497], [-5.343, 6.279, 9.497], [-2.29, 3.635, 9.497], [-9.922, 0.33, 9.497], [-6.869, 4.296, 9.497], [-11.449, 4.957, 9.497], [-12.212, 0.661, 8.808], [-1.526, 1.322, 8.808], [-13.738, 5.288, 8.808], [-10.685, 2.644, 8.808], [-6.106, 1.983, 8.808], [-3.053, 5.949, 8.808], [0.0, 3.305, 8.808], [-7.632, 6.61, 8.808], [-4.579, 3.966, 8.808], [-9.159, 4.627, 8.808], [-13.738, 1.983, 7.378], [-3.053, 2.644, 7.378], [0.0, 6.61, 7.378], [-12.212, 3.966, 7.378], [-7.632, 3.305, 7.378], [-4.579, 0.661, 7.378], [-1.526, 4.627, 7.378], [-9.159, 1.322, 7.378], [-6.106, 5.288, 7.378], [-10.685, 5.949, 7.378], [-11.449, 1.652, 6.783], [-0.763, 2.313, 6.783], [-12.975, 6.279, 6.783], [-9.922, 3.635, 6.783], [-5.343, 2.974, 6.783], [-2.29, 0.33, 6.783], [-14.502, 4.296, 6.783], [-6.869, 0.992, 6.783], [-3.816, 4.957, 6.783], [-8.396, 5.618, 6.783]]}}], "notes_on_the_results": {"notes": ["a bond in the sheet has changed by over 10%, so the barriers only say where the free sheet's edges would lie"]}, "run_times": ["starting structure from the learned potential PET-MAD, 2 runs (104 to 124 atoms): 142 to 231 s each on 16 vCPUs (AMD EPYC).", "r²SCAN+rVV10 relaxation in our DFT code, 2 runs (104 to 124 atoms): 2,741 to 3,280 s each on 60 vCPUs (AMD EPYC).", "r²SCAN+rVV10 single point in our DFT code, 2 runs (104 to 124 atoms): 2,168 to 8,325 s each on 60 vCPUs (AMD EPYC).", "r²SCAN+rVV10 single points on the whole and its two parts in our DFT code, 2 runs (104 to 124 atoms): 1,817 to 2,383 s each on 60 vCPUs (AMD EPYC)."]}